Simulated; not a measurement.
{"formula": "BeGeN2", "space_group": "I-42d", "property": "point defect", "of": {"defect": "Be on Ge's site"}, "method": {"name": "DD-RSH-CAM supercell at one k-point, with the atoms held where r²SCAN left them after a search in PBEsol, and corrected for its size", "program": "VASP 6.6.1, with our DFT code for the band gap and the permittivities, and pydefect 0.10.1 for the correction"}, "notes": ["Charges from +4 to −2 were calculated, in a supercell of 96 atoms whose images lie 9.8 Å apart. There, at one mean-value k-point, away from Γ, VASP relaxed 26 defect structures with PBEsol, and then, with r²SCAN, the best at each charge that the defect held. A relaxation stops, often at its first step in the second functional, once it is predicted to gain under 4 meV more in the first or 8 meV in the second, and that gain is counted. One that runs out of steps may have up to 50 meV left. The size correction (after Kumagai and Oba) uses a static permittivity of 8.9 to 9.5 by axis.", "This Be has no valence electron left to give once the defect's charge is −2, so at +2 and +4 the further holes are on the host's atoms. Only the nearest neighbours are listed, so longer bonds may be left out.", "The remaining notes are on the crystal's structure and ground state.", "The gap in r²SCAN is typically 20 to 30% too narrow, by our tests."], "caution": "Some of these results are doubtful; see the notes after them.", "structure": {"cell": {"a": 4.177, "c": 8.429}, "sites": [["Be", "4a", 0, 0, 0], ["Ge", "4b", 0, 0, 0.5], ["N", "8d", 0.2321, 0.25, 0.125]], "relaxed_in": "r²SCAN", "starting_structure": "a calculated one from the Alexandria database"}, "values": {"host_band_gap_eV": 5.13, "stable_charges": [4, 3, 2, -1, -2], "transition_levels": [{"charges": "+4/+3", "above_valence_band_eV": 0.1, "below_conduction_band_eV": 5.03}, {"charges": "+3/+2", "above_valence_band_eV": 0.41, "below_conduction_band_eV": 4.72}, {"charges": "+2/-1", "above_valence_band_eV": 1.03, "below_conduction_band_eV": 4.1}, {"charges": "-1/-2", "above_valence_band_eV": 2.01, "below_conduction_band_eV": 3.12}]}, "ground_state": {"method": "r²SCAN", "program": "our DFT code", "energy_above_hull_meV_per_atom": 0, "magnetic_order": "none"}, "notes_on_the_results": {"notes": ["VASP then ran DD-RSH-CAM on eight of the defect's structures and on the perfect cell, with the atoms held. Those are the states that were stable in r²SCAN or might become so, and the hybrid hasn't tested any other charge. The valence-band top is the perfect cell's highest level, moved by r²SCAN's step from its k-point to the true top, and the gap of 5.1 eV is DD-RSH-CAM's by our DFT code. DD-RSH-CAM's share of exact exchange falls from 100% at short range to 20% at long range, which is the inverse of the crystal's electronic permittivity, and is half way between at 0.3 Å.", "As the Fermi level rises through the gap, the defect's charge goes from +4 to +3, then +2, then −1, then −2. (+4/+3) lies 0.10 eV above the valence-band top and 5.03 eV below the conduction-band bottom. (+3/+2) lies 0.41 eV above the valence-band top and 4.72 eV below the conduction-band bottom. (+2/−1) lies 1.03 eV above the valence-band top and 4.10 eV below the conduction-band bottom. It takes more than one electron at once (negative U), and there the charge +1 lies 0.13 eV higher and 0 lies 0.62 eV higher. (−1/−2) lies 2.01 eV above the valence-band top and 3.12 eV below the conduction-band bottom.", "Counting from the valence-band top, the study from r²SCAN's energies, in HSE06's gap of 4.5 eV, has (+2/−1) unsettled at 0.54 eV; (−1/−2) at 1.65 eV. That puts (−1/−2) 2.81 eV below HSE06's conduction-band bottom. That study's energy at a charge of −1 isn't plain r²SCAN's, whose self-interaction tends to spread a carrier. The trapped hole's energy is taken from its orbital, as calculated in the same structure without that carrier. Not all of that study's levels are settled.", "At a charge of −2, it has 4 N at 1.79 Å, where Ge had 4 N at 1.86 Å. At a charge of −1, with one unpaired electron and 64% of the atoms' spin on one N, it has 3 N at 1.70 Å, where Ge had 4 N at 1.86 Å (of which 1 N is now 2.27 Å away), and lies 0.3 Å off the site. At a charge of +2, it has 3 N at 1.55 to 1.62 Å, where Ge had 4 N at 1.86 Å (of which 1 N is now 2.33 Å away), and lies 0.7 Å off the site, and one N atom has moved 1.6 Å off its site, and two N have formed a bond of 1.27 Å. At a charge of +3, with one unpaired electron and 43% of the atoms' spin on one N, it has 3 N at 1.54 to 1.68 Å, where Ge had 4 N at 1.86 Å (of which 1 N is now 2.44 Å away), and lies 0.8 Å off the site, and one N atom has moved 1.8 Å off its site, and two N have formed a bond of 1.19 Å. At a charge of +4, it has 3 N at 1.57 to 1.78 Å, where Ge had 4 N at 1.86 Å (of which 2 N are now 2.23 to 2.86 Å away), and lies 1.7 Å off the site, and one N atom has moved 1.9 Å towards the defect's site, and two N have formed a bond of 1.17 Å.", "At a charge of +2, DD-RSH-CAM leaves a force of 2.0 eV/Å, net of any in the perfect cell, on an atom, so that state might gain up to some tenths of an eV by relaxing. With self-interaction taken out, the study in r²SCAN traps a hole 1.65 eV from the valence-band top, at a charge of −1. Methods can differ by half an eV or more on such a carrier, even on one structure.", "That near the valence-band top, and at so high a charge, (+4/+3) may not lie in the gap at all, given the error of the correction for the cell's size.", "Another form of this crystal is 3 meV per atom lower, so this one may be unstable to a distortion that this supercell can't hold."], "on_the_method": {"known_error": "This sort of defect wasn't checked systematically, but donors' levels deeper than 0.1 eV were 0.4 eV from measured ones on average, and anion vacancies' 0.2 eV."}}, "run_times": {"this_property": ["Our DFT code, r²SCAN DFPT permittivity and Born charges with their ground state (8 atoms, 128 k-points, further k-points of its own for the field's response): 12 s on 4 vCPUs (AMD EPYC).", "Our DFT code, RPA@r²SCAN dielectric matrix at one q-point with its ground state (8 atoms, 9 k-points, 660 empty bands, 150 eV screening cutoff): 9 s on 4 vCPUs (AMD EPYC).", "Our DFT code, DD-RSH-CAM single point (8 atoms, 75 k-points): 11 s on 16 vCPUs (AMD EPYC).", "Our DFT code, DD-RSH-CAM's screened stand-in single point with band energies (8 atoms, 75 k-points, bands at 1 k-point): 17 s on 16 vCPUs (AMD EPYC).", "Our DFT code, r²SCAN single point (8 atoms, 128 k-points): 6 s on 4 vCPUs (AMD EPYC).", "Our DFT code, HSE06 single point with band energies (8 atoms, 75 k-points, bands at 1 k-point): 10 s on 16 vCPUs (AMD EPYC).", "Our DFT code, r²SCAN single point with band energies (8 atoms, 245 k-points, bands at 4 k-points): 4 s on 4 vCPUs (AMD EPYC).", "Our DFT code, r²SCAN DFPT Γ-point phonons, permittivity and Born charges with their ground state (8 atoms, 128 k-points, further k-points of its own for the field's response): 21 s on 4 vCPUs (AMD EPYC).", "pydefect, finite-size charge corrections, 37 runs: 2 to 7 s each on 4 vCPUs (AMD EPYC), summing to 1.7 min.", "Its runs, timed or not, include those on the perfect crystal, and the semilocal search for the defect's structures."]}}